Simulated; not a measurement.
{"formula": "Zn2SnSiN4", "space_group": "I-4", "property": "dielectric response", "method": {"name": "r²SCAN perturbation theory, at 0 K", "program": "dft", "known_error": "In our tests against measurements, in r²SCAN, electronic permittivities of main-group and closed-shell compounds were typically 4% too high (65 crystals), and static ones under 20 were 4% off (85, mostly measured at room temperature)."}, "notes": ["The indices and the reflectance, at normal incidence, hold well below the gap and above the vibrations, and the polarisability is by Clausius and Mossotti's relation. A single permittivity is a mean over directions, and the single index and the reflectance follow from the mean electronic permittivity. The principal indices are listed lowest first, and the birefringence is their spread.", "Tensors have x along a and y in the plane of a and b, and a Born tensor is that of the atom at its site's listed position, with a row for each direction of the field. An element's sites are numbered in the structure's order.", "The listed frequencies are harmonic, at Γ and transverse, with each degenerate set given once. Stability away from Γ wasn't calculated.", "The static permittivity is for a cell that keeps its shape, so it leaves out any part from a piezoelectric strain.", "The values leave out spin–orbit coupling.", "The remaining notes are on the crystal's structure and ground state.", "The gap in r²SCAN is typically 20 to 30% too narrow, by our tests."], "caution": "Some of these results are doubtful; see the notes after them.", "values": {"static_permittivity": 10.6, "electronic_permittivity": 5.69, "ionic_permittivity": 4.87, "refractive_index": 2.39, "principal_refractive_indices": [2.383, 2.383, 2.392], "birefringence": 0.008, "reflectance_below_the_gap": 0.168, "electronic_polarisability_Å3_per_formula_unit": 13.7, "static_permittivity_tensor": [[10.6, 0, 0], [0, 10.6, 0], [0, 0, 10.6]], "electronic_permittivity_tensor": [[5.68, 0, 0], [0, 5.68, 0], [0, 0, 5.72]], "born_charges_e": [{"site": "Zn1", "mean": 1.99, "tensor": [[2.01, 0.04, 0], [-0.04, 2.01, 0], [0, 0, 1.93]]}, {"site": "Zn2", "mean": 2.04, "tensor": [[2.17, 0.15, 0], [-0.15, 2.17, 0], [0, 0, 1.77]]}, {"site": "Sn", "mean": 3.44, "tensor": [[3.34, -0.06, 0], [0.06, 3.34, 0], [0, 0, 3.62]]}, {"site": "Si", "mean": 3.09, "tensor": [[2.98, -0.5, 0], [0.5, 2.98, 0], [0, 0, 3.31]]}, {"site": "N", "mean": -2.64, "tensor": [[-2.7, 0.3, -0.46], [0.11, -2.55, 0.26], [-0.32, 0.31, -2.66]]}], "infrared_active_frequencies_cm-1": [162, 166, 186, 211, 331, 388, 480, 536, 608, 657, 782, 787], "permittivity_that_each_adds": [0.01, 0.01, 0.09, 0.05, 1.53, 0.73, 0.15, 0.41, 0.98, 0.0, 0.55, 0.38], "other_optical_frequencies_cm-1": [549, 600, 798], "highest_polar_longitudinal_frequency_cm-1": 882}, "structure": {"cell": {"a": 4.589, "c": 8.936}, "sites": [["Zn", "2a", 0, 0, 0], ["Zn", "2c", 0, 0.5, 0.25], ["Sn", "2b", 0, 0, 0.5], ["Si", "2d", 0, 0.5, 0.75], ["N", "8g", 0.2197, 0.2762, 0.8626]], "relaxed_in": "r²SCAN", "starting_structure": "a calculated one from the Open Quantum Materials Database"}, "ground_state": {"method": "r²SCAN", "program": "dft", "energy_above_hull_meV_per_atom": 26, "magnetic_order": "none"}, "notes_on_the_results": {"notes": ["The k-mesh may be coarse for the vibrations. It wasn't refined further, since a small error in their forces would change the static permittivity by under 4%.", "Of the 4.87 that the ions add to the mean permittivity, 1.53 comes from the vibration at 331 cm⁻¹ (kinetic energy 39% N, 34% Si and 19% Zn), 0.98 from that at 608 cm⁻¹ (76% N and 19% Si) and 0.73 from that at 388 cm⁻¹ (43% N, 26% Si, 18% Sn and 13% Zn). The polar vibrations' mean frequency, weighted by what each adds and taken over inverse squares, is 411 cm⁻¹.", "The lowest optical vibration's kinetic energy is 78% Zn and 15% Sn, and the highest one's 100% N."]}, "run_times": {"this_property": ["r²SCAN DFPT Γ-point phonons, permittivity and Born charges with their ground state (8 atoms, 144 k-points, further k-points of its own for the field's response): 20 s on 16 vCPUs (AMD EPYC)."]}}